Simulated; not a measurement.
{"formula": "Ag3Cu3P2S8", "space_group": "P1", "property": "point defect", "of": {"defect": "Cl on S's site", "site": ["S", "1a", 0.4005, 0.5022, 0.7772]}, "method": {"name": "r²SCAN supercell at one k-point, searched from several starting structures in PBEsol, corrected for its size, and set against HSE06's band edges", "program": "VASP 6.6.1, with our DFT code for the band edges and the permittivity, and pydefect 0.10.1 for the correction", "known_error": "Twenty donors' levels were 0.15 eV from measured ones on average, but the seven deeper than 0.1 eV were 0.4 off and the worst 1.4; formation energies were 0.5 eV off for Schottky and Frenkel pairs, nearly all in halides, and a like calculation of neutral oxygen vacancies was 0.8 eV off."}, "notes": ["Cl₂ is taken as no richer than at 1000 K and 1 bar, and all else is at 0 K.", "The remaining notes are on the crystal's structure and ground state.", "r²SCAN puts Cu's and Ag's filled d levels too high, so such a compound's gap is typically 0.6 to 1.1 eV too narrow, and can close."], "caution": "Some of these results are doubtful; see the notes after them.", "structure": {"cell": {"a": 6.261, "b": 6.365, "c": 7.705, "alpha": 89.59, "beta": 89.63, "gamma": 89.48}, "sites": [["Ag", "1a", 0, 0, 0], ["Ag", "1a", 0.0079, 0.474, 0.7398], ["Ag", "1a", 0.4834, 0.2983, 0.4914], ["Cu", "1a", 0.0023, 0.4863, 0.2464], ["Cu", "1a", 0.4877, 0.8577, 0.7512], ["Cu", "1a", 0.494, 0.8416, 0.2468], ["P", "1a", 0.4944, 0.3482, 0.0019], ["P", "1a", 0.9805, 0.974, 0.4919], ["S", "1a", 0.313, 0.9351, 0.4967], ["S", "1a", 0.3624, 0.5026, 0.2161], ["S", "1a", 0.4001, 0.0326, 1.0012], ["S", "1a", 0.4005, 0.5022, 0.7772], ["S", "1a", 0.821, 0.363, 0.0141], ["S", "1a", 0.8521, 0.8471, 0.7159], ["S", "1a", 0.859, 0.8161, 0.278], ["S", "1a", 0.8894, 0.2846, 0.4752]], "relaxed_in": "r²SCAN", "starting_structure": "a calculated one from the Materials Project"}, "values": {"host_band_gap_eV": 2.33, "stable_charges": [1, 0, -1], "transition_levels": [{"charges": "+1/0", "above_valence_band_eV": 1.02, "below_conduction_band_eV": 1.31}, {"charges": "0/-1", "above_valence_band_eV": 1.17, "below_conduction_band_eV": 1.17}], "formation_energy_with_fermi_level_at_valence_band_top_eV": {"+1": 0.23, "0": 1.25, "-1": 2.42}, "formation_energy_with_fermi_level_in_mid_gap_eV": 1.25, "growth_for_these_energies": {"favours_the_defect": "most", "chemical_potentials_from_elements_at_0_K_eV": {"Cl": -1.2, "S": -0.38}, "in_equilibrium_with": ["the phases into which the crystal would decompose, in its place", "solid Ag₃PS₄ from the Materials Project", "solid Ag₂PS₃ from the Materials Project", "solid Ag₅PS₄Cl₂ from the Materials Project"]}, "unpaired_electrons": {"+1": 0, "0": 1, "-1": 0}, "capture_of_a_carrier": {"charge_before": -1, "captures": "hole", "zero_phonon_line_eV": 1.17, "relaxation_energy_eV": 0.28, "mean_phonon_energy_meV": 26, "huang_rhys_factor": 11.1, "classical_barrier_to_nonradiative_capture_eV": 0.69, "emission_peak_if_radiative_eV": 0.88, "emission_width_at_300_K_eV": 0.3}}, "ground_state": {"method": "r²SCAN", "program": "our DFT code", "energy_above_hull_meV_per_atom": 6, "magnetic_order": "none"}, "notes_on_the_results": {"notes": ["Charges from +1 to −1 were calculated, in a supercell of 64 atoms whose images lie 11.8 Å apart. There, at one mean-value k-point, away from Γ, VASP relaxed 13 defect structures with PBEsol, and then, with r²SCAN, the best at each charge that the defect held. A relaxation stops, often at its first step in the second functional, once it is predicted to gain under 4 meV more in the first or 8 meV in the second, and that gain is counted. One that runs out of steps may have up to 50 meV left. The size correction (after Kumagai and Oba) uses a static permittivity of 9.3 to 9.9 by axis. Of three sites it is on the one that is lowest at a charge of +1, by 0.08 and 0.31 eV in PBEsol. Its other charges were started only there, and on another site its levels may differ. Of the eight sites that S has, only three were calculated.", "Aligned by the mean electrostatic potential, HSE06's valence-band top lies 0.65 eV below r²SCAN's, and its conduction-band bottom 0.22 eV above r²SCAN's, whose gap is 1.47 eV with the supercell's settings. Unless it is said below, a deep level stays put while those edges move, so its depth changes by that edge's shift.", "At a charge of +1, it has 1 P at 2.09 Å and 1 Ag at 2.87 Å, where S had 1 P at 2.07 Å, 1 Cu at 2.34 Å and 2 Ag at 2.48 to 2.61 Å (of which 1 Ag is now 3.37 Å away and 1 Cu is now 3.15 Å away). At a charge of 0, with one unpaired electron and 39% of the atoms' spin on one P and one Cl, it has 1 Cu at 2.42 Å, 2 Ag at 2.56 to 2.67 Å and 1 P at 2.85 Å, where S had 1 P at 2.07 Å, 1 Cu at 2.34 Å and 2 Ag at 2.48 to 2.61 Å, and lies 0.6 Å off the site. At a charge of −1, it has 1 Cu at 2.40 Å and 2 Ag at 2.55 to 2.58 Å, where S had 1 P at 2.07 Å, 1 Cu at 2.34 Å and 2 Ag at 2.48 to 2.61 Å (of which 1 P is now 3.05 Å away), and lies 1.0 Å off the site.", "These energies put the crystal 6 meV per atom above its competing phases of other formulas, which is within the functional's error, so it is taken as level with them, which narrows the chemical potentials' range or fixes them.", "At a charge of −1 the defect can capture a hole from the valence-band top, which frees 1.17 eV. The atoms then move, by 4.7 amu^½ Å in mass-weighted distance, and give 0.28 eV to phonons, so the emission peaks at 0.88 eV. Of that relaxation, 0.04 eV is the correction for the cell's size, mostly for the ions' polarisation beyond it. The motion and its forces are only those within the cell. By the forces that set off that motion, the phonons' mean energy is 26 meV, and so the Huang–Rhys factor is 11. That makes the band 0.20 eV wide at half its height in the cold, and 0.30 eV at 300 K. The two states' parabolas cross 0.69 eV up, which is the classical barrier to capture without light. Any error in HSE06's gap passes into these energies. Stiff modes rule the phonons' mean energy, so the Huang–Rhys factor is a lower bound. In our tests in GaN, this method's emission peaks were 0.15 to 0.9 eV too low.", "The charge 0 is stable by only 0.07 eV, which is within this method's error, so it may not be stable at all. Only the nearest neighbours are listed, so longer bonds may be left out."]}, "run_times": {"this_property": ["Our DFT code, r²SCAN single point (16 atoms, 36 k-points): 21 s on 4 vCPUs (AMD EPYC).", "Our DFT code, HSE06 single point with band energies (16 atoms, 54 k-points, bands at 4 k-points): 3.0 min on 32 vCPUs (AMD EPYC).", "Our DFT code, r²SCAN single point with band energies (16 atoms, 64 k-points, bands at 4 k-points): 13 s on 16 vCPUs (AMD EPYC).", "Our DFT code, r²SCAN DFPT Γ-point phonons, permittivity and Born charges with their ground state (16 atoms, 54 k-points, further k-points of its own for the field's response): 3.4 min on 16 vCPUs (AMD EPYC).", "pydefect, finite-size charge corrections, 16 runs: 2 to 3 s each on 4 vCPUs (Intel Xeon), summing to 33 s.", "Its runs, timed or not, include those on the perfect crystal, and any on an element, but not those behind its hull of competing phases."]}}